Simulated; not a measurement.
{"formula": "PrOs2", "space_group": "Fd-3m", "property": "Bader charges", "method": {"name": "r²SCAN, with Bader's analysis of the density", "program": "our DFT code", "known_error": "In our tests on ten compounds of lanthanides with 4f in the core, our DFT code's charge on the lanthanide was 0.03 to 0.08 e higher than VASP's, and no other element's differed by more."}, "notes": ["A Bader charge is not an oxidation state: in a salt it's usually smaller, and in an alloy it also counts how the atoms share the space.", "Our own script averages the atoms' charges, and gives any maximum of the density on a bond between two like atoms of a non-metal or metalloid to those atoms.", "Electrons between the atoms, as in an electride, count as an atom's unless the density has a maximum there.", "The values leave out spin–orbit coupling.", "The remaining notes are on the crystal's structure and ground state.", "A real form can lie above another if it is made at high pressure or temperature. DFT can also misrank two forms, as r²SCAN puts rutile above anatase, and hcp Co above bcc.", "Pr is calculated as trivalent, with its 4f electrons held in the core, so their moment and levels are left out. Its PAW file is pslibrary's, regenerated with an added f projector that was set by agreement with VASP.", "The ground state's values with spin–orbit coupling are our DFT code's without it, plus the changes that VASP finds in r²SCAN, since our DFT code can't add it with our PAW files that hold 4f electrons in the core."], "caution": "The crystal's structure or ground state is in some doubt; see the notes after the results.", "structure": {"origin_choice": 2, "cell": {"a": 7.698}, "sites": [["Pr", "8a", 0.125, 0.125, 0.125], ["Os", "16d", 0.5, 0.5, 0.5]], "relaxed_in": "r²SCAN", "starting_structure": "a measured one from the Crystallography Open Database"}, "values": {"mean_charges_e": {"Pr": 1.48, "Os": -0.74}, "mean_basin_volumes_Å3": {"Pr": 17.6, "Os": 19.7}}, "ground_state": {"method": "r²SCAN", "program": "our DFT code", "energy_above_hull_meV_per_atom": 41, "magnetic_order_without_4f_moments": "none"}, "notes_on_the_results": {"notes": ["The remaining notes are on the crystal's structure and ground state.", "Another structure of this formula, one from the Materials Project in space group P6_3/mmc, lies 32 meV per atom below the crystal."]}, "run_times": {"this_property": ["Our DFT code, r²SCAN single point with Bader charges (6 atoms, 9×9×9 k-mesh): 15 s on 4 vCPUs (AMD EPYC)."]}}